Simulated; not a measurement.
{"formula": "HoAu3", "space_group": "Pmmn", "property": "relaxed structure and ground state", "method": {"name": "PBEsol", "program": "our DFT code", "in_general": "The crystal is relaxed with density functional theory in our DFT code, a plane-wave PAW code, using PBEsol, a GGA functional, with spin. DFT starts from a learned potential's guess (PET-MAD or PET-OMat) where that lies near the starting structure, and from the starting structure too where the guess goes far. A few collinear magnetic orders are tried wherever a moment survives, and the relaxation keeps the starting symmetry unless such an order lowers it. All this is at 0 K, for perfectly ordered crystals, without zero-point energy, spin–orbit coupling, a Hubbard U or long-range dispersion forces.", "caveats": ["Holding 4f in the core can leave false steps in formation energy against La and Lu, which keep it in the valence. We haven't measured them in PBEsol. A frozen 4f shell overstates the lanthanides' contraction. In our r²SCAN tests against measured cells, insulators' volumes were typically 2% too large with Pr or Nd and 1 to 2% too small with Dy to Tm, against 0.5% too large with Y, La or Lu.", "Our PAW files hold the 4f electrons of Ho in the core, as those of a trivalent ion, so its 4f moments and levels are left out unless a method treats that shell by name."]}, "notes": ["Ho is calculated as trivalent, with its 4f electrons held in the core, so their moment and levels are left out. Its PAW file is pslibrary's, regenerated by Quantum ESPRESSO 7.5's atomic code with an added f projector that was set by agreement with VASP.", "Holding 4f in the core can leave false steps in formation energy against La and Lu, which keep it in the valence. We haven't measured them in PBEsol. A frozen 4f shell overstates the lanthanides' contraction. In our r²SCAN tests against measured cells, insulators' volumes were typically 2% too large with Pr or Nd and 1 to 2% too small with Dy to Tm, against 0.5% too large with Y, La or Lu."], "values": {"volume_Å3_per_atom": 18.87, "density_g_per_cm3": 16.63, "formation_energy_eV_per_atom": -0.746, "band_gap_eV": 0.0, "magnetic_order_without_4f_moments": "none"}, "structure": {"origin_choice": 2, "cell": {"a": 4.953, "b": 6.003, "c": 5.077}, "sites": [["Ho", "2a", 0.25, 0.25, 0.1559], ["Au", "2b", 0.25, 0.75, 0.167], ["Au", "4e", 0.25, -0.0056, 0.6613]], "relaxed_in": "PBEsol", "starting_structure": "a measured one from the Crystallography Open Database", "before_relaxation": {"space_group": "Pmmn", "origin_choice": 2, "cell": {"a": 4.966, "b": 6.06, "c": 5.086}, "sites": [["Ho", "2a", 0.25, 0.25, 0.155], ["Au", "2b", 0.25, 0.75, 0.155], ["Au", "4e", 0.25, 0, 0.655]]}}, "measured": ["Measured at an unlisted temperature: a = 4.966 Å, b = 6.060 Å and c = 5.086 Å (McMasters et al., Journal of the Less Common Metals, 1971; COD 1510499). The relaxed volume is 1.4% smaller. In the measured cell, the relaxed fractional coordinates put every atom within 0.07 Å of its measured place."], "notes_on_the_results": {"notes": ["Relaxed HoAu₃: space group Pmmn, 8 atoms in the primitive cell, 18.87 Å³ per atom, 16.63 g/cm³", "Neighbours: Ho has 12 Au at 2.94 to 3.02 Å [anticuboctahedron]. Au1 has 8 Au (2 at 2.91, 2 at 2.96 and 4 at 3.04 Å) and 4 Ho (2 at 2.97 and 2 at 3.00 Å) [anticuboctahedron]. Au2 has 8 Au at 2.91 to 3.07 Å and 4 Ho (1 at 2.94, 1 at 2.99 and 2 at 3.02 Å) [anticuboctahedron].", "Formation energy: −0.746 eV per atom, from hcp Ho (space group P6_3/mmc) and fcc Au (space group Fm-3m).", "Magnetism: no moments. No lower state came from starting with parallel spins. Ho's 4f moment is left out, since its 4f electrons are held in the core.", "Band gap (PBEsol): none, so it is a metal. The density of states at the Fermi level, averaged over about 0.1 eV, is 0.33 per eV per atom."]}, "run_times": {"this_calculation": ["Our DFT code, PBEsol single point, 5 runs (8 atoms): from 6 s (200 k-points, light settings) to 17 s (200 k-points, spin-polarised, light settings) on 4 vCPUs (AMD EPYC), summing to 57 s.", "Our DFT code, PBEsol relaxation (8 atoms, 240 k-points, 6 steps): 46 s on 4 vCPUs (AMD EPYC).", "Our DFT code, PBEsol relaxation (8 atoms, 588 k-points, 5 steps): 16 s on 16 vCPUs (AMD EPYC).", "Our DFT code, PBEsol single point with band energies (8 atoms, 300 k-points, bands at 270 k-points): 27 s on 4 vCPUs (AMD EPYC).", "Together these used 13 vCPU-minutes."]}}